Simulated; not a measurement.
{"formula": "Ba2FeO3F", "space_group": "P4/nmm", "property": "infrared spectrum", "method": {"name": "r²SCAN+U (U = 2.5 eV on Fe), from the harmonic vibrations at Γ and the Born charges, with those charges from Berry phases, and with the electronic permittivity in HSE06", "program": "dft", "known_error": "In our tests of r²SCAN on 200 measured infrared and Raman lines of 41 crystals, half of the frequencies were within 1.6% and nine in ten within 7%, soft ones worst, but no intensity was compared with a measurement; none of those tests was on a magnet."}, "notes": ["In our tests HSE06's electronic permittivity was 5% below the measured one in MnO, and 7 to 25% below PBEsol+U's in four oxides.", "By symmetry, the optical modes are 6A1g + B1g + 7Eg, seen in Raman spectra alone; 5A2u + 6Eu, seen in infrared spectra alone; and B2u, seen in neither.", "Only a few kinds of bond are examined in naming a mode's motion, so it may also stretch others.", "The magnetic order has less symmetry than the atoms, and the modes are averaged over its domains, so any splitting that it causes is left out.", "The lines are at their harmonic, transverse frequencies. Stability away from Γ wasn't calculated. Intensities are areas, averaged over directions and for a mole of the formula as it's written. A relative one has the largest as 100, and is null where symmetry forbids the line. Brackets give the direction of the field that is absorbed. Only the main shares of the kinetic energy are given.", "The remaining notes are on the crystal's structure and ground state.", "In our tests on oxides, the gap in r²SCAN with a U missed measured ones by 0.5 eV on average, and was about as often too wide as too narrow.", "r²SCAN+U can choose the wrong magnetic order, or give one to a crystal that really has none."], "structure": {"origin_choice": 2, "cell": {"a": 3.977, "c": 14.068}, "sites": [["Ba", "2c", 0.25, 0.25, 0.1044], ["Ba", "2c", 0.25, 0.25, 0.3773], ["Fe", "2c", 0.25, 0.25, 0.7738], ["O", "2c", 0.25, 0.25, 0.9098], ["O", "4f", 0.75, 0.25, 0.25], ["F", "2c", 0.25, 0.25, 0.572]], "relaxed_in": "r²SCAN+U (U = 2.5 eV on Fe)", "starting_structure": "a calculated one from the Open Quantum Materials Database"}, "values": {"infrared_active_lines": 11, "strongest_line_cm-1": 286, "its_intensity_km_per_mol": 2217, "total_intensity_km_per_mol": 4715, "highest_polar_longitudinal_frequency_cm-1": 615, "lines": [{"frequency_cm-1": 43, "symmetry": "Eg", "relative_intensity": null, "raman_active": true, "kinetic_energy": "Ba 70%"}, {"frequency_cm-1": 80, "symmetry": "Eu (⊥ c)", "relative_intensity": 0, "raman_active": false, "kinetic_energy": "Ba 93%"}, {"frequency_cm-1": 93, "symmetry": "Eg", "relative_intensity": null, "raman_active": true, "kinetic_energy": "Ba 97%"}, {"frequency_cm-1": 96, "symmetry": "A1g", "relative_intensity": null, "raman_active": true, "kinetic_energy": "Ba 71%, Fe 16%"}, {"frequency_cm-1": 117, "symmetry": "A2u (∥ c)", "relative_intensity": 2, "raman_active": false, "kinetic_energy": "Ba 78%, F 20%"}, {"frequency_cm-1": 135, "symmetry": "Eu (⊥ c)", "relative_intensity": 12, "raman_active": false, "kinetic_energy": "F 89%"}, {"frequency_cm-1": 151, "symmetry": "Eg", "relative_intensity": null, "raman_active": true, "kinetic_energy": "F 82%"}, {"frequency_cm-1": 154, "symmetry": "A1g", "relative_intensity": null, "raman_active": true, "kinetic_energy": "Ba 94%"}, {"frequency_cm-1": 169, "symmetry": "Eu (⊥ c)", "relative_intensity": 10, "raman_active": false, "kinetic_energy": "Fe 45%, O 28%, Ba 26%"}, {"frequency_cm-1": 171, "symmetry": "Eg", "relative_intensity": null, "raman_active": true, "kinetic_energy": "Fe 40%, O 24%, Ba 20%"}, {"frequency_cm-1": 176, "symmetry": "A2u (∥ c)", "relative_intensity": 13, "raman_active": false, "kinetic_energy": "Fe 38%, Ba 32%, O 24%"}, {"frequency_cm-1": 183, "symmetry": "A1g", "relative_intensity": null, "raman_active": true, "kinetic_energy": "Fe 43%, F 28%, Ba 19%"}, {"frequency_cm-1": 225, "symmetry": "A1g", "relative_intensity": null, "raman_active": true, "kinetic_energy": "F 70%"}, {"frequency_cm-1": 234, "symmetry": "A2u (∥ c)", "relative_intensity": 11, "raman_active": false, "kinetic_energy": "F 61%, Ba 19%, Fe 19%"}, {"frequency_cm-1": 247, "symmetry": "Eu (⊥ c)", "relative_intensity": 20, "raman_active": false, "kinetic_energy": "O 85%"}, {"frequency_cm-1": 254, "symmetry": "Eg", "relative_intensity": null, "raman_active": true, "kinetic_energy": "O 84%, Fe 16%"}, {"frequency_cm-1": 264, "symmetry": "B1g", "relative_intensity": null, "raman_active": true, "kinetic_energy": "O 100%"}, {"frequency_cm-1": 265, "symmetry": "B2u", "relative_intensity": null, "raman_active": false, "kinetic_energy": "O 100%"}, {"frequency_cm-1": 286, "symmetry": "Eu (⊥ c)", "relative_intensity": 100, "raman_active": false, "kinetic_energy": "O 75%, Fe 24%", "motion": "stretches Fe–O"}, {"frequency_cm-1": 286, "symmetry": "Eg", "relative_intensity": null, "raman_active": true, "kinetic_energy": "O 77%, Fe 22%", "motion": "stretches Fe–O"}, {"frequency_cm-1": 421, "symmetry": "A2u (∥ c)", "relative_intensity": 10, "raman_active": false, "kinetic_energy": "O 76%, Fe 18%"}, {"frequency_cm-1": 450, "symmetry": "A1g", "relative_intensity": null, "raman_active": true, "kinetic_energy": "O 92%"}, {"frequency_cm-1": 480, "symmetry": "Eg", "relative_intensity": null, "raman_active": true, "kinetic_energy": "O 98%", "motion": "stretches Fe–O"}, {"frequency_cm-1": 480, "symmetry": "Eu (⊥ c)", "relative_intensity": 21, "raman_active": false, "kinetic_energy": "O 98%", "motion": "stretches Fe–O"}, {"frequency_cm-1": 571, "symmetry": "A2u (∥ c)", "relative_intensity": 11, "raman_active": false, "kinetic_energy": "O 87%", "motion": "stretches Fe–O"}, {"frequency_cm-1": 577, "symmetry": "A1g", "relative_intensity": null, "raman_active": true, "kinetic_energy": "O 80%, Fe 19%", "motion": "stretches Fe–O"}]}, "ground_state": {"method": "r²SCAN+U", "program": "dft", "energy_above_hull_meV_per_atom": 0, "magnetic_order": "antiferromagnetic"}, "notes_on_the_results": {"notes": ["The Born charges, as means over directions and each element's atoms, are 2.65 for Ba, 3.38 for Fe, −2.38 for O and −1.53 for F. A line's dipole needn't follow from the mean Born charges, since their principal values run from 2.31 to 3.32 for Ba, from 1.99 to 4.07 for Fe, from −3.61 to −1.62 for O and from −1.98 to −1.30 for F."]}, "run_times": {"this_property": ["r²SCAN+U finite-difference Γ-point phonons with their ground state (28 atoms, 32 k-points, spin-polarised): 6.8 min on 16 vCPUs (Intel Xeon).", "r²SCAN+U single point with Berry-phase polarisation, 19 runs (28 atoms, 50 k-points, spin-polarised): 10 to 81 s each on 16 vCPUs, summing to 14 min.", "HSE06 single point (28 atoms, 16 k-points, spin-polarised): 35 s on 16 vCPUs (AMD EPYC).", "HSE06 DFPT permittivity and Born charges with their ground state (28 atoms, 16 k-points, further k-points of its own for the field's response, spin-polarised): 8.6 min on 32 vCPUs (Intel Xeon).", "Together these used 10 vCPU-hours."]}}